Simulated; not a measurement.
{"formula": "Hf2WSi2", "space_group": "P4/mbm", "property": "relaxed structure and formation energy", "method": {"name": "r²SCAN", "program": "dft", "known_error": "On alloys and other crystals with few anions or none in our tests, it missed measured formation enthalpies by 0.05 eV per atom and volumes by 1.5% on average. Its competing phases and elements may have used any of our builds. Put on one zero, their energies agreed within 0.13 meV per atom in nine of ten, but about one magnetic run in fifty ended in another state."}, "notes": ["A learned potential took the relaxation's first steps, and DFT finished it. No distortion of lower symmetry was looked for, except any that an order of spins or orbitals brings, so the crystal may be unstable against one.", "The values with spin–orbit coupling rest on a further run, with no atom moved. All the others leave it out.", "The hull is built from a list of measured and predicted phases of these elements, in the same method. Most of those were relaxed by a learned potential and then loosely by DFT, which in a few left the potential's cell as it was.", "In our tests the cohesive energies of 22 transition metals missed by 0.4 eV per atom on average, and a compound carries its elements' errors in proportion.", "The states at the Fermi level are averaged over about 0.1 eV.", "The formation energy is relative to hcp Hf, bcc W and diamond Si.", "Our list of phases has no other structure of this formula, so none was compared."], "values": {"formation_energy_eV_per_atom": -0.743, "energy_above_hull_meV_per_atom": 0, "cohesive_energy_eV_per_atom": 6.75, "band_gap_eV": 0.0, "states_at_fermi_level_per_eV_per_atom": 0.25, "unenhanced_sommerfeld_coefficient_mJ_per_K2_per_mol_of_atoms": 0.58, "density_g_per_cm3": 12.01, "volume_Å3_per_atom": 16.5, "magnetic_order": "none", "formation_energy_with_spin_orbit_eV_per_atom": -0.75, "band_gap_with_spin_orbit_eV": 0.0, "states_at_fermi_level_with_spin_orbit_per_eV_per_atom": 0.2, "dimensions_of_bonding": 3, "is_polar": false, "nearest_neighbours_Å": {"Si–Si": 2.4, "W–Si": 2.61, "Hf–Si": 2.64}, "neighbours": {"Hf": "6 Si (2 at 2.64 and 4 at 2.76 Å), 4 W at 3.08 Å and 5 Hf (1 at 3.28 and 4 at 3.47 Å)", "W": "4 Si at 2.61 Å and 8 Hf at 3.08 Å [distorted cuboctahedron]", "Si": "1 Si at 2.40 Å, 2 W at 2.61 Å and 6 Hf (2 at 2.64 and 4 at 2.76 Å)"}, "shortest_distances_of_other_pairs_Å": {"W–W": 3.74}, "lowest_mixture_of_other_formulas": [{"formula": "HfWSi", "space_group": "Pnma", "share_of_atoms": 0.6, "formation_energy_eV_per_atom": -0.654, "structure_is_from": "the Materials Project"}, {"formula": "HfSi", "space_group": "Pnma", "share_of_atoms": 0.4, "formation_energy_eV_per_atom": -0.857, "structure_is_from": "the Materials Project"}], "energy_above_that_mixture_meV_per_atom": -8}, "structure": {"cell": {"a": 6.645, "c": 3.737}, "sites": [["Hf", "4g", 0.1743, 0.6743, 0], ["W", "2b", 0, 0, 0.5], ["Si", "4h", 0.3722, 0.8722, 0.5]], "relaxed_in": "r²SCAN", "before_relaxation": {"source": "a calculated one from the Alexandria database", "space_group": "P4/mbm", "cell": {"a": 6.668, "c": 3.757}, "sites": [["Hf", "4g", 0.1742, 0.6742, 0], ["W", "2b", 0, 0, 0.5], ["Si", "4h", 0.3719, 0.8719, 0.5]]}}, "notes_on_the_results": {"notes": ["The relaxed crystal is itself among the listed phases, one from Alexandria.", "No lower state came from starting with parallel or opposed spins.", "Its electrons could fill whole bands, but these overlap the next by at least 0.73 eV."]}, "run_times": {"relaxation_and_ground_state": ["The learned potential PET-MAD, first guess at the structure, which DFT may not use (10 atoms): 9 s on 4 vCPUs (AMD EPYC).", "r²SCAN single point, 9 runs: from 9 s (10 atoms, 54 k-points, spin-polarised) to 38 s (20 atoms, 96 k-points, spin-polarised, light settings) on 4 vCPUs (AMD EPYC), summing to 2.8 min.", "r²SCAN single point, 2 runs (20 atoms, 96 k-points, spin-polarised, light settings): 16 to 18 s each on 16 vCPUs (AMD EPYC).", "r²SCAN relaxation (10 atoms, 224 k-points, 5 steps): 18 s on 4 vCPUs (AMD EPYC).", "r²SCAN relaxation (10 atoms, 512 k-points, 4 steps): 13 s on 16 vCPUs (AMD EPYC).", "r²SCAN single point with band energies (10 atoms, 252 k-points, bands at 148 k-points): 10 s on 16 vCPUs (AMD EPYC).", "r²SCAN single point with density of states (10 atoms, 108 k-points, 864-point k-mesh for the density of states): 17 s on 4 vCPUs (AMD EPYC).", "r²SCAN+SOC single point with density of states (10 atoms, 108 k-points, 864-point k-mesh for the density of states): 20 s on 16 vCPUs (AMD EPYC).", "Together these used 35 vCPU-minutes."]}}